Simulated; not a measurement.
{"material": "amorphous SiO₂/largely crystalline HfO₂ with an oxide layer of 50% Ho and 50% Lu", "family": "dipole layers between amorphous silica and largely crystalline hafnia", "design": {"dopant": "Lu", "codopant": "Ho", "share": 50}, "added_cations_1e14_per_cm2": {"Ho": 3.63, "Lu": 3.63}, "method": "Learned potentials made this structure. NEP89 quenched the two films, and PET-MAD relaxed them, and then, with every mass set to 25 u, melted the middle of the stack at 5000 K, held it at 3200 K for 4.5 ps, cooled it to 1400 K in 9 ps and then to 100 K, and relaxed it. r²SCAN in our DFT code at 500 eV (PAW, Γ point, dipole correction) then relaxed it for up to 12 steps, towards 0.12 eV/Å. Atoms tagged 0 stayed where the potentials put them, and those tagged 2 moved as one body. The undoped stacks' and crystalline oxides' values were calculated beforehand in our DFT code, with the same PAW files. A threshold shift is the vacuum step of a blank, which is the same stack with a layer of HfO₂, less this stack's. The learned potential is poor for open 4f shells, so it melted Y in place of Ho, and only the DFT relaxation tells the two apart. There Ho is trivalent, with its 4f electrons held in the core, so their levels are left out of the gap.", "check_against_measurements": "This method missed its check: for six elements, differences between mean shifts were 0.32 V off, where 0.25 was allowed and predicting no change gives 0.44. That supports a large change's direction, and not its size. The other quantities are unchecked. No measured shift was compared for Ho. No measured shift was compared for Lu.", "limits": "There is no silicon channel, gate metal or fixed charge, and the layer was put at the interface by hand. The potentials have no explicit long-range electrostatics. PET-MAD's energies favour large dipoles more than r²SCAN's do, so it probably exaggerates differences between layers. The slab's free faces can set its gap. The melt's height is fixed by an assumed volume for each oxide, which the added thickness mostly repeats.", "note": "This is one small glass. Its step scatters from glass to glass by 0.6 to 1.2 V, depending on the layer, so only the mean of many is a prediction. A state's shares are as our DFT code divides it among the atoms, and another division would give other shares.", "caution": "Some of these results are doubtful; see the notes after them.", "zero_of_the_shifts": "The blank only adds HfO₂ to HfO₂, which should shift nothing, yet its vacuum step lies 0.26 ± 0.05 V from that of the stack with no layer, for an unknown cause. So the zero of these shifts is unsure by about that much, and those from the blank were mostly more negative than the measured ones. This layer's mean shift is negative from the blank and positive from the stack with no layer, so the calculation doesn't show which way it moves a threshold.", "threshold_shift_of_all_cells_V": {"mean": -0.219, "standard_error": 0.072, "cells": 128, "mean_from_the_stack_with_no_layer": 0.046}, "r2SCAN": {"vacuum_step_hafnia_less_silica_eV": -2.471, "slab_gap_eV": 3.495, "highest_filled_state_shares": {"Si": 0.03, "O": 0.93, "Hf": 0.0, "Lu": 0.04, "Ho": 0.0}, "lowest_empty_state_shares": {"Si": 0.0, "O": 0.39, "Hf": 0.61, "Lu": 0.0, "Ho": 0.0}, "threshold_shift_V": 0.845, "largest_force_left_eV_per_angstrom": 0.074, "dopants": {"Ho": {"effective_coordination_number": 4.78, "oxygen_bond_angstrom": 2.199, "share_of_its_oxygens_on_Si": 0.41, "share_of_its_oxygens_on_Hf": 0.47}, "Lu": {"effective_coordination_number": 5.54, "oxygen_bond_angstrom": 2.218, "share_of_its_oxygens_on_Si": 0.29, "share_of_its_oxygens_on_Hf": 0.59}}, "Si_O_Si_bridges": 42, "oxygens_on_one_Si": 12, "O_O_bonds": 0}, "structure_from_the_learned_potentials": {"cell_angstrom": [10.5, 10.5, 29.0], "elements": "Si Si O O Si O O Si O Si Si Si O O O O Si Si O O O O Si O O O O O Si O Si O O O O O Si O Si O Si O O O O O O O O O Si O Si Si Si Si O Si O O O O O Si Si O O O O O O Si O O O O O O Hf O O O O O Hf O O Hf O Hf O O Hf O O O Hf Hf O Hf Hf O O Hf O O O O Hf Hf O Hf Hf Hf O O O O Hf O O O O O O O Hf O Hf Hf O O Hf O O O O Hf Hf Hf O Hf O O Lu O Lu Ho O O Lu Ho O Ho O O O O Lu O O O O Ho", "tags": "10011110111001011101001010100101101010011100011111101000111000010011101011221221211222222111112112122221121222212121111222111111212221212121112211111111111111111111", "positions_angstrom": [[7.355, 7.883, 15.136], [10.06, 7.42, 6.184], [2.42, 7.739, 7.323], [1.694, 7.685, 11.457], [0.669, 0.744, 15.29], [0.615, 3.508, 9.299], [6.403, 5.711, 9.987], [6.4, 3.985, 6.731], [3.566, 8.055, 9.62], [2.316, 0.997, 11.824], [7.914, 2.32, 11.425], [7.18, 6.887, 5.878], [9.618, 8.591, 7.236], [1.568, 10.169, 12.282], [2.889, 2.609, 8.247], [0.682, 9.513, 9.864], [10.232, 3.978, 10.584], [7.531, 4.593, 9.52], [6.654, 5.325, 5.788], [10.158, 7.291, 14.249], [2.307, 5.9, 5.527], [6.117, 7.909, 5.147], [5.116, 5.206, 10.857], [0.992, 3.598, 6.721], [4.256, 4.169, 9.897], [8.722, 7.001, 5.318], [9.875, 8.888, 12.206], [6.251, 1.048, 8.295], [8.091, 9.01, 7.601], [7.737, 5.812, 18.226], [3.432, 8.661, 8.173], [2.158, 1.113, 10.242], [7.501, 2.563, 12.956], [0.709, 1.144, 8.168], [9.492, 2.626, 11.181], [4.889, 4.062, 7.3], [9.757, 8.771, 13.847], [2.571, 5.163, 8.001], [4.986, 8.916, 5.772], [0.194, 9.885, 14.566], [1.559, 0.153, 9.097], [8.19, 9.06, 14.329], [0.806, 8.001, 5.28], [0.138, 6.085, 6.945], [6.625, 2.439, 6.15], [5.429, 10.06, 10.31], [7.579, 0.878, 10.776], [6.819, 6.689, 14.245], [0.474, 4.638, 11.821], [9.038, 4.96, 9.965], [3.283, 7.664, 11.146], [2.778, 10.134, 8.166], [0.773, 9.029, 11.429], [1.266, 2.675, 8.056], [3.678, 4.028, 8.367], [6.469, 0.862, 6.67], [3.952, 0.881, 12.063], [4.945, 10.046, 11.864], [5.55, 4.543, 12.268], [7.447, 4.266, 7.93], [7.717, 10.283, 6.614], [4.834, 8.659, 7.379], [3.55, 8.438, 5.086], [6.754, 0.161, 9.6], [1.484, 5.181, 6.775], [7.299, 7.582, 7.364], [6.052, 10.117, 12.96], [7.756, 9.487, 9.091], [5.592, 9.149, 18.864], [5.354, 0.035, 5.745], [3.984, 6.25, 11.348], [2.321, 7.546, 5.708], [0.185, 0.65, 16.849], [10.22, 4.27, 20.112], [3.658, 4.327, 23.863], [6.103, 7.822, 23.911], [0.006, 6.389, 18.458], [6.423, 6.07, 22.099], [7.54, 0.822, 22.379], [8.281, 7.386, 16.403], [3.702, 6.067, 21.902], [7.714, 0.803, 20.191], [2.934, 7.785, 20.104], [8.956, 9.569, 21.902], [7.54, 4.321, 22.385], [8.91, 7.822, 23.86], [3.657, 0.823, 23.854], [2.291, 7.819, 22.38], [6.098, 0.817, 23.904], [3.742, 2.179, 16.176], [2.426, 2.324, 18.171], [2.883, 4.3, 14.259], [9.051, 9.721, 19.81], [9.775, 3.14, 17.933], [8.904, 0.824, 23.855], [10.19, 1.032, 19.738], [1.602, 7.735, 18.27], [10.204, 6.07, 23.488], [0.295, 9.134, 19.026], [2.291, 4.321, 22.385], [4.956, 9.568, 23.482], [6.422, 2.572, 22.096], [1.176, 9.57, 22.101], [6.26, 4.404, 17.814], [4.983, 1.041, 19.602], [6.102, 4.317, 23.914], [2.658, 5.915, 18.256], [8.95, 2.575, 21.902], [4.954, 6.068, 23.49], [2.288, 0.822, 22.383], [3.701, 2.578, 21.904], [9.0, 5.863, 19.799], [7.543, 7.819, 22.384], [3.702, 2.553, 19.817], [1.172, 6.069, 22.093], [2.502, 0.779, 20.286], [4.396, 4.017, 16.847], [8.058, 7.8, 20.088], [8.865, 2.704, 19.714], [8.908, 4.327, 23.86], [3.704, 9.567, 21.898], [1.171, 2.57, 22.093], [2.669, 9.619, 18.195], [5.327, 6.425, 18.331], [2.26, 1.084, 15.369], [7.704, 4.342, 20.332], [1.204, 0.562, 18.519], [7.976, 9.602, 18.165], [10.203, 9.569, 23.49], [3.946, 5.854, 19.747], [0.853, 7.818, 23.91], [0.847, 0.822, 23.912], [4.953, 2.57, 23.489], [2.544, 4.3, 20.262], [0.851, 4.318, 23.91], [7.155, 2.65, 18.424], [3.66, 7.821, 23.853], [3.936, 9.712, 19.757], [10.202, 2.57, 23.487], [6.912, 7.791, 17.983], [9.363, 4.541, 14.742], [6.586, 0.662, 18.204], [6.427, 9.568, 22.091], [8.95, 6.072, 21.902], [1.072, 4.272, 18.44], [7.045, 4.022, 16.016], [10.106, 6.227, 15.999], [4.061, 3.098, 12.914], [7.092, 3.296, 10.386], [10.386, 2.028, 14.68], [8.864, 2.703, 16.107], [7.297, 4.625, 13.914], [1.612, 7.402, 16.365], [6.238, 0.294, 14.935], [1.16, 4.653, 16.28], [1.977, 2.346, 12.584], [6.198, 8.636, 16.058], [7.597, 1.023, 16.4], [0.762, 3.819, 13.746], [4.994, 4.084, 19.532], [4.974, 0.852, 16.919], [4.003, 8.752, 12.086], [4.902, 2.101, 14.586], [3.024, 5.632, 15.969]]}, "structure_after_r2SCAN": {"cell_angstrom": [10.5, 10.5, 29.0], "elements": "Si Si O O Si O O Si O Si Si Si O O O O Si Si O O O O Si O O O O O Si O Si O O O O O Si O Si O Si O O O O O O O O O Si O Si Si Si Si O Si O O O O O Si Si O O O O O O Si O O O O O O Hf O O O O O Hf O O Hf O Hf O O Hf O O O Hf Hf O Hf Hf O O Hf O O O O Hf Hf O Hf Hf Hf O O O O Hf O O O O O O O Hf O Hf Hf O O Hf O O O O Hf Hf Hf O Hf O O Lu O Lu Ho O O Lu Ho O Ho O O O O Lu O O O O Ho", "tags": "10011110111001011101001010100101101010011100011111101000111000010011101011221221211222222111112112122221121222212121111222111111212221212121112211111111111111111111", "positions_angstrom": [[7.381, 7.762, 15.079], [10.06, 7.42, 6.184], [2.42, 7.739, 7.323], [1.701, 7.622, 11.423], [0.717, 0.57, 15.241], [0.656, 3.519, 9.314], [6.415, 5.678, 10.016], [6.4, 3.985, 6.731], [3.579, 8.002, 9.6], [2.336, 0.923, 11.797], [7.929, 2.273, 11.371], [7.18, 6.887, 5.878], [9.618, 8.591, 7.236], [1.572, 10.102, 12.241], [2.889, 2.609, 8.247], [0.688, 9.476, 9.831], [10.238, 3.91, 10.594], [7.539, 4.568, 9.524], [6.654, 5.325, 5.788], [10.159, 7.158, 14.2], [2.307, 5.9, 5.527], [6.117, 7.909, 5.147], [5.127, 5.157, 10.872], [0.992, 3.598, 6.721], [4.26, 4.146, 9.897], [8.722, 7.001, 5.318], [9.88, 8.79, 12.156], [6.251, 1.048, 8.295], [8.091, 9.01, 7.601], [7.811, 5.626, 18.149], [3.432, 8.661, 8.173], [2.16, 1.084, 10.23], [7.572, 2.552, 12.91], [0.709, 1.144, 8.168], [9.501, 2.51, 11.054], [4.889, 4.062, 7.3], [9.777, 8.643, 13.788], [2.571, 5.163, 8.001], [4.986, 8.916, 5.772], [0.256, 9.722, 14.498], [1.55, 0.14, 9.082], [8.221, 8.942, 14.292], [0.806, 8.001, 5.28], [0.138, 6.085, 6.945], [6.625, 2.439, 6.15], [5.411, 9.992, 10.266], [7.516, 0.834, 10.79], [6.83, 6.582, 14.184], [0.433, 4.498, 11.901], [9.044, 4.912, 10.002], [3.292, 7.605, 11.118], [2.778, 10.134, 8.166], [0.778, 8.963, 11.382], [1.266, 2.675, 8.056], [3.678, 4.028, 8.367], [6.469, 0.862, 6.67], [3.974, 0.792, 12.028], [4.966, 9.958, 11.827], [5.557, 4.471, 12.279], [7.447, 4.266, 7.93], [7.717, 10.283, 6.614], [4.834, 8.659, 7.379], [3.55, 8.438, 5.086], [6.732, 0.131, 9.583], [1.484, 5.181, 6.775], [7.299, 7.582, 7.364], [6.078, 10.025, 12.919], [7.763, 9.479, 9.091], [5.628, 8.976, 18.779], [5.354, 0.035, 5.745], [3.994, 6.199, 11.373], [2.321, 7.546, 5.708], [0.259, 0.412, 16.796], [10.266, 4.076, 20.026], [3.722, 4.129, 23.792], [6.167, 7.623, 23.84], [0.057, 6.215, 18.395], [6.487, 5.871, 22.028], [7.604, 0.623, 22.308], [8.294, 7.228, 16.339], [3.766, 5.868, 21.831], [7.764, 0.623, 20.133], [2.976, 7.588, 20.048], [9.02, 9.371, 21.831], [7.604, 4.122, 22.314], [8.974, 7.623, 23.788], [3.72, 0.624, 23.783], [2.355, 7.62, 22.309], [6.162, 0.619, 23.832], [3.769, 2.13, 16.018], [2.455, 2.164, 18.104], [3.044, 3.888, 14.439], [9.098, 9.546, 19.736], [9.834, 2.908, 17.851], [8.968, 0.625, 23.784], [10.24, 0.841, 19.674], [1.654, 7.56, 18.212], [10.268, 5.871, 23.417], [0.347, 8.952, 18.979], [2.355, 4.122, 22.314], [5.02, 9.369, 23.411], [6.486, 2.373, 22.025], [1.24, 9.372, 22.03], [6.305, 4.24, 17.78], [5.025, 0.853, 19.549], [6.166, 4.118, 23.843], [2.711, 5.729, 18.174], [9.014, 2.376, 21.831], [5.017, 5.87, 23.419], [2.352, 0.623, 22.312], [3.765, 2.379, 21.833], [9.05, 5.674, 19.724], [7.607, 7.621, 22.313], [3.748, 2.365, 19.734], [1.236, 5.87, 22.022], [2.551, 0.591, 20.221], [4.427, 3.904, 16.853], [8.096, 7.611, 20.021], [8.917, 2.504, 19.633], [8.972, 4.129, 23.789], [3.768, 9.369, 21.827], [1.235, 2.372, 22.022], [2.724, 9.43, 18.131], [5.393, 6.25, 18.325], [2.297, 0.957, 15.298], [7.753, 4.153, 20.261], [1.261, 0.378, 18.457], [8.02, 9.433, 18.102], [10.267, 9.37, 23.418], [3.982, 5.655, 19.682], [0.917, 7.619, 23.839], [0.911, 0.623, 23.841], [5.017, 2.372, 23.418], [2.582, 4.108, 20.191], [0.915, 4.119, 23.839], [7.207, 2.474, 18.352], [3.724, 7.622, 23.782], [3.985, 9.53, 19.683], [10.266, 2.372, 23.416], [6.967, 7.626, 17.937], [9.382, 4.395, 14.746], [6.604, 0.499, 18.113], [6.491, 9.37, 22.02], [9.014, 5.873, 21.831], [1.118, 4.069, 18.348], [7.034, 3.883, 15.956], [10.138, 6.095, 15.948], [4.167, 2.93, 12.865], [7.09, 3.252, 10.355], [10.401, 1.852, 14.663], [8.844, 2.554, 16.042], [7.352, 4.529, 13.897], [1.666, 7.227, 16.316], [6.216, 0.108, 14.918], [1.199, 4.503, 16.18], [2.042, 2.274, 12.571], [6.235, 8.517, 16.013], [7.616, 0.845, 16.324], [0.818, 3.639, 13.805], [5.037, 3.892, 19.489], [4.989, 0.789, 16.865], [4.003, 8.686, 12.071], [5.0, 1.917, 14.502], [3.068, 5.464, 15.95]]}, "notes_on_the_results": {"known_limit": "Where our DFT code holds a lanthanide's 4f shell in the core, it uses pslibrary's PAW files with an added f projector. That projector was set by agreement with VASP, so a repeat in VASP isn't wholly independent. "}, "run_times": ["melt and quench of 2 cells with the learned potential PET-MAD, 64 runs (164 atoms): 3,390 to 8,119 s each on 4 vCPUs (AMD EPYC).", "r²SCAN relaxation in our DFT code, 128 runs (164 atoms): 139 to 1,400 s each on 16 vCPUs (AMD EPYC, Intel Xeon).", "HSE06 single point in our DFT code, 4 runs (164 atoms): 642 to 1,086 s each on 16 vCPUs (AMD EPYC, Intel Xeon)."]}